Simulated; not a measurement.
{"formula": "NpHO", "space_group": "R-3m", "property": "magnetic ground state among collinear orders", "method": {"name": "r²SCAN", "program": "dft", "known_error": "On compounds of Ce, Yb and the actinides in our tests, it told rightly whether a magnet has a net moment or is an antiferromagnet in 29 of 41, and gave moments to 30 of 43 that have no magnetic order."}, "notes": ["The moments are spins alone, and a site's is that within a sphere whose radius is about 0.4 of its atom's shortest bond.", "The values with spin–orbit coupling rest on a further run, with no atom moved and the spins started along c. All the others leave it out. A small change in an actinide's spin doesn't show that the coupling matters little.", "A partly filled 5f shell has several states in r²SCAN, and a calculation can end in one that is up to 0.1 eV per atom above the lowest, with another gap and another ranking of the magnetic orders.", "The moments on neptunium are the spins alone, without the orbital moment, which opposes the spin and is usually as large or larger. The real moments on neptunium, and their order, may be quite different, or they may vanish.", "The fillings of the 5f orbitals in these states weren't compared, so some of the difference between them may not be a coupling of the spins.", "r²SCAN puts the filled 5f levels of neptunium too high and the empty ones too low, so the real gap may be much wider than r²SCAN's.", "With spin–orbit coupling a gap in r²SCAN is usually too narrow, so it needn't be nearer the real one than the gap without."], "caution": "Some of these results are doubtful; see the notes after them.", "values": {"magnetic_order": "antiferromagnetic", "kind_of_order_is_decided_in_this_method": true, "net_moment_μB_per_formula_unit": 0.0, "site_moments_μB": {"Np": [3.22, -3.22], "O": [0.04, -0.04]}, "with_spin_orbit": {"sizes_of_spin_moments_μB": {"Np": 3.07}}, "without_it_on_the_same_k_points": {"sizes_of_spin_moments_μB": {"Np": 3.22}}, "list_of_orders": [{"order": "the ground state's order (spins opposed in 1/3 of the Np–Np pairs at 3.72 Å, 1/3 at 4.06 Å and all at 5.43 Å)", "energy_meV_per_magnetic_atom": -101}, {"order": "spins opposed in 2/3 of the Np–Np pairs at 3.72 Å, 2/3 at 4.06 Å and 1/3 at 5.43 Å", "energy_meV_per_magnetic_atom": -95}, {"order": "spins opposed in 1/3 of the Np–Np pairs at 3.72 Å, 2/3 at 4.06 Å and 2/3 at 5.43 Å", "energy_meV_per_magnetic_atom": -94}, {"order": "spins opposed in 1/3 of the Np–Np pairs at 3.72 Å, 2/3 at 4.06 Å and all at 5.43 Å", "energy_meV_per_magnetic_atom": -93}, {"order": "parallel spins", "energy_meV_per_magnetic_atom": 0}, {"order": "spins opposed in all of the Np–Np pairs at 3.72 Å, all at 4.06 Å and all at 5.43 Å", "energy_meV_per_magnetic_atom": 280}]}, "structure": {"cell": {"a": 3.898, "c": 19.152}, "sites": [["Np", "6c", 0, 0, 0.2458], ["O", "6c", 0, 0, 0.1207], ["H", "6c", 0, 0, 0.3697]], "relaxed_in": "r²SCAN", "starting_structure": "a calculated one, made by putting other elements into a structure from the Materials Project or the Crystallography Open Database and relaxing it with the learned potential PET-OMat"}, "ground_state": {"method": "r²SCAN", "program": "dft", "energy_above_hull_meV_per_atom": 0}, "notes_on_the_results": {"notes": ["By their coarse meshes of k-points, the list's energies can be several meV off.", "Spins are opposed in 1/3 of the Np–Np pairs at 3.78 Å and in 2/3 at 3.90 Å. The spins form alternating (012) layers, 3.2 Å apart.", "This is the lowest state found from 11 collinear starts. The list's distances and energies, per Np, are from rougher runs with fewer k-points, on the structure relaxed from parallel spins. With the two compared states relaxed and with the full k-points, this state lies 145 meV per Np below parallel spins. The list leaves out further states, from −89 up. In the list, the states at 0 and +280 are metals.", "In its magnetic order, a distortion strains the crystal by up to 0.6% and shifts atoms by up to 0.05 Å, which is averaged out in the structure that is given. Before that averaging, Np has 4 O (2 at 2.31, 1 at 2.39 and 1 at 2.40 Å)."]}}